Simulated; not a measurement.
{"film": "CuAl", "face": "η₂-CuAl(001)", "precursor": "[Cu(Me-amd)]2", "co_reactants": ["Al(CH3)3", "H2"], "abbreviations": {"HMe-amd": "N,N'-dimethylacetamidine, C4H10N2", "Me-amd": "N,N'-dimethylacetamidinate, C4H9N2"}, "about": "A calculated cycle of thermal atomic layer deposition (ALD), in growth on one face of the film itself, so it says nothing of nucleation on another material. Its values are calculated, and use a measurement only where they say so. The precursor and the process may never have been tried, and volatility wasn't calculated. * marks an adsorbed species, (g) a gas and (s) a solid. Formulas show which atoms are joined, and no multiple bonds.", "caveat": "In rev-vdW-DF2's tests of this slab with Cl, CO and an adatom, a finer k-mesh than the energies' moved an energy of adsorption by up to 0.02 eV (1.6%), a wider cell (where the site was the same) by 0.01 eV (1.1%), and more held layers by 0.05 eV (3.6%), where the percentages are of those energies' mean size. The film is taken to be this form of the crystal, though it may grow in another, or be amorphous.", "series": ["Thermal ALD on η₂-CuAl(001) with Al(CH3)3 and then H2, in which the metal's precursor changes", "Thermal ALD on η₂-CuAl(001) from [Cu(Me-amd)]2, in which the co-reactant changes", "Thermal ALD from [Cu(Me-amd)]2 and Al(CH3)3 and then H2, in which the film or its face changes"], "conditions": "[Cu(Me-amd)]2 at 10 Pa for 2 s, then Al(CH3)3 at 100 Pa for 10 s, then H2 at 100 Pa for 10 s, each followed by 5 s in vacuum. Single Cu(Me-amd) units are in equilibrium with larger molecules, which are taken to land as such units with no barrier. Single Al(CH3)3 units are in equilibrium with larger molecules, which are taken to land as such units with no barrier.", "method": {"slab": "The slab was cut from the crystal at rev-vdW-DF2's lattice (a = 12.064, b = 4.085, c = 6.914 Å), and is 11.3 Å thick, with its lowest 70% of atoms held and Al and Cu outermost. That cell is monoclinic, with β = 124.9°. In rev-vdW-DF2 it had the lowest surface energy of 43 endings of 6 low-index faces that aren't polar, each in its smallest cell, at chemical potentials midway between those of the film's equilibria with its two neighbouring solids.", "dft": "Plane-wave PAW DFT in our DFT code. Each adsorbed fragment and each step was calculated alone on a slab about 11 to 14 Å wide. Learned potentials proposed poses and paths, and rev-vdW-DF2 gave the structures and the adsorbates' harmonic vibrations. r²SCAN+rVV10, optB88-vdW and RPBE are single points on those. optB88-vdW is close kin to rev-vdW-DF2, so their agreement shows little. RPBE has no dispersion, and can leave a molecule unbound on those structures, which acts as a false barrier to its landing, so its kinetics means little for bulky precursors.", "network": "The steps were listed by rule: the loss of each ligand, the scissions of small fragments, chosen transfers of H and of ligands, and the ways to volatile products. A step outside that list may be faster. A metal complex or silane that any of our cycles doses is taken only in the pose in which it lands, even where a step makes it on the face. Some have a form that is lower by 0.2 to about 2 eV, so such a step can be far too slow. A larger ligand breaks down only by the one or two routes that a rough search with the learned potential PET-MAD found easiest, and takes H in one order. That choice matters: for one Ru precursor, adding other cycles' carbon fragments cut the growth 7 to 600 times, and the precursor's own deposition thousands of times. The co-reactant by itself runs on all this cycle's steps, which depend on the precursor's ligands, so its own deposit, and whether growth counts as self-limited, can differ greatly between cycles on one face.", "rates": "Harmonic transition-state theory, on the adsorbates' own modes less a saddle's lowest, with those under 50 cm⁻¹ raised to that, and ideal gases with their full entropy. There's no tunnelling, and equivalent paths count once. Diffusion and a molecule's landing in its adsorbed state are assumed to have no barrier. An atom joins or leaves a solid, with no barrier, as a bare adatom. On a flat face a lone one usually lies well above the solid, so the last ligand may leave more easily at a real step or island. A metal atom can also do so with one of the face's O, as at a kink, and in a further run with one halogen. Either can give etching, which may or may not be real. Where DFT's layers of a compound film's own elements, or of Al or Zn, gather into islands, atoms also pass straight between those and the solids, which can speed etching as well as growth, though a step's values are a lone adatom's. Other atoms first have to leave theirs.", "simulation": "Our own mean-field rate equations, with 15 sites a nm² and nothing fitted to measurements, ran from the clean face for up to 100 cycles. Residues can go on building up for thousands, so even a growth that isn't marked as still changing may later fall, or stop. By-products never return, one with a metal, Si or B but no C or H leaves no faster than its vapour pressure in that functional allows (where it isn't also a reactant, and the calculated solids and 100 Pa of O2 can make it up; RPBE's is often many powers of ten above the others', and can give false etching), and the face keeps its structure. In a cycle, residues stay on top and block the face, and a solid that their chemical potentials favour is only noted. The precursor was also run by itself, on the steps that all its cycles on this face share, and once more with its metal's carbides, nitrides, oxides and phosphides free to grow and one atomic layer of the film within reach. Any carbon of its own can also become graphite, with no barrier, in a third such run, and in no other. In those three its own O, and its N except on a nitride, are crowded as its other fragments are. No other solid has a surface of its own, so the model can miss the growth of an oxide that ends a real window. The cycles ended sooner only where they repeated exactly, or were very slow to integrate. Any others are marked as still changing if their deposit varied by over 5% plus 0.005 atoms a nm² in the last 30, unless they swing. A swing's mean can depend on the time steps. The metal and each calculated compound of the film's two elements can grow, with no barrier to nucleation or to mixing, though a bare metal atom reaches a compound only through its pure solid, and one atomic layer of the earlier film can react in each cycle, or in the whole of a reactant's run by itself. Many windows rest on that depth. Bare foreign adatoms that are under 1e-20 a site name no solid, unless the face also holds islands of them, or bare carbon chains.", "crowding": "A fragment's binding weakens as in DFT's layers of it, or of one with the same two or more atoms other than H, and steeply beyond the densest, which a small cell can make too sharp for a large ligand. Any other, and NH3, is raised by the layer's spreading pressure times its van der Waals footprint, and if it's volatile by at most its binding. Any attraction in DFT's layers is left out, unless single atoms gather into islands. A gas with a calculated vapour pressure counts as volatile above 1e-4 Pa, a sharp switch that can itself start or stop the growth. Only this cycle's own layers lend their curves, so another cycle on this face may crowd the same fragment differently. A molecule that may lie on top of the layer takes almost no room, so one that evaporates slowly can pile up past a layer. A metal complex's saddle is raised as its reactants are, and any other by the mean of its two sides. There are no hydrogen bonds between unlike species, so NH3 and H2O are hindered too much. In 5678 of our rev-vdW-DF2 calculations of a fragment or a saddle in a layer of another, made after this rule was chosen, the mean rise was 0.52 eV, and 0.80 eV by this rule, whose mean error was 0.50 eV (77% of the rises' mean size). 40% of those layers were of O, CO, Cl or F, and 75% on pure metals. A full layer can jam, since a step's products need their whole size in it, which can give a false lack of growth. Growth can be very sensitive to those sizes: making one residue 7% smaller cut one cycle's a hundredfold, and giving fragments that differ only in H their own sizes, in place of one, moved some onsets by over 200 K, in several functionals alike. The model also assumes that H crowds only H, that bare metal atoms crowd only each other, that a co-reactant's own O, N, halogen, Si, B, Al or Zn species crowd only each other (but for O beside a halide or oxide precursor), and that all the rest crowd each other. In DFT's layers those groups do crowd each other. The assumption stands in for a real layer's defects and for reactions on top of it, so the groups' amounts can add up to more than a real face holds. One further run has a single group. Where a layer was calculated in two cells, and its lone fragment binds more strongly in the wider one than in the narrower, that gain is left out, as is any smaller repulsion."}, "checks_against_measurements": ["This model missed our pass mark against published processes (70% of each outcome right, and temperatures within 50 K, better than guessing their median and 75% in order). So did an earlier version, whose cases guided its changes. It ran at its own doses, on flat faces, and is fitted to no case, but wasn't built blind to any. Growth counted, self-limited or not, at any temperature that the paper tried, unless one foreign solid stayed favoured. The figures are rev-vdW-DF2's. Its new cases are too few for a pass. Of 6 processes that grew the metal, it grew it in 3, but all of those are just old cases with one more dose. In 6 that grew an oxide or a nitride, it grew no metal, but nothing else either. For 7 precursors, its temperatures of decomposition were a mean 219 K from the published ones (42% of the absolute temperature; +162 K with its sign), or 120 K (23%; +40 K) if their carbon can become graphite, against 85 K for guessing their median. Many of the published ones are only upper bounds, and one is disputed. On the old cases, which are no test of the changes, it grew the metal in 19 of the 24 that did (RPBE in 4, and rev-vdW-DF2 in 2 if every adsorbate crowds every other), and wrongly in 3 of the 11 that didn't. It was off by 78 K (16%; +58 K) in 18 lowest reported temperatures of growth, against 47 K for guessing, and by 267 K (50%; +255 K) in 8 of decomposition, or 126 K (24%; +37 K) with graphite, against 86 K. Temperatures outside 50 to 650 °C count as those ends, and without graphite 9 of the 15 precursors didn't decompose below 650 °C. Most of the processes that grew the metal burn the ligands of Ru, Rh or Ir, and none confirms the model's growth from a chloride, or of a silicide or an aluminide.", "The model also missed our pass mark on published processes for Co, Cu, Ni, Pt, W and four nitrides, with no silicide or aluminide among them. They were listed beforehand, but the model was then changed after runs on closely related cycles, and a few weren't calculated. In rev-vdW-DF2 it grew the metal in 13 of 15 that did (7 if every adsorbate crowds every other, and 4 in RPBE), though two of those were only a Cu precursor's own decomposition. The count stayed at 13 until more of nitrogen's steps were added, which made it 14, but that came after these results had been seen, so the gain is no test. It grew the metal in just 2 of 12 more that had been set aside as poorer tests. It grew a conducting nitride in 2 of 10 that did, and only from 450 °C. Of 28 that gave an oxide, another nitride or nothing, it wrongly grew the conductor in 11 (4 with that crowding), and nothing in 14. With O₂ or O₃ as the only co-reactant, all 12 processes of Co, Cu, Ni and W really gave oxides, but it gave the metal in 7. It was off by a mean 122 K (23% of the absolute temperature; +89 K with its sign) in 11 lowest reported temperatures of growth, most of all on the nitrides, against 79 K for guessing their median. In 11 temperatures of decomposition, many only bounds and none on Cu or Ni, it was off by 264 K (51%; +264 K), or 135 K (26%; +84 K) with graphite, against 66 K. Those figures count as 650 °C the 2 that didn't grow below that, and the 7 that didn't decompose (1 with graphite).", "Against the tabulated enthalpies of 26 whole reactions of 12 precursors (halides, carbonyls and RuO₄), for each molecule of precursor, the mean absolute error was 1.57 eV (47% of the mean size) in rev-vdW-DF2, 1.59 (47%) in r²SCAN+rVV10, 1.94 (57%) in optB88-vdW and 1.76 (52%) in RPBE. Every one was too far uphill in every method, so the methods' spread doesn't show this error. VASP repeated three of them in all but RPBE, and was a further 0.05 to 0.36 eV uphill (2% to 13% of the error). In rev-vdW-DF2, 93 differences between them of over 0.3 eV (5.1 on average) were 15% off, and 95% had the right sign. So rev-vdW-DF2 missed our pass mark (0.5 eV and 15%). For 3 that burn two precursors' ligands, the mean absolute error was 5.53 eV (8.9% of the mean size) in rev-vdW-DF2, 4.46 (7.1%) in r²SCAN+rVV10, 5.67 (9.1%) in optB88-vdW and 4.88 (7.8%) in RPBE. So rev-vdW-DF2 missed our pass mark (the same).", "Against 15 barriers of small molecules on Ru, Rh, Ir and NiAl, derived from measurements (three are those of functionals that match molecular beams, one of them RPBE), the mean absolute error was 0.41 eV (46% of the mean size) in rev-vdW-DF2, 0.50 (55%) in r²SCAN+rVV10, 0.35 (39%) in optB88-vdW and 0.16 (18%) in RPBE. On average rev-vdW-DF2 put the 7 from the gas 0.56 eV (77%) too low, the 5 splittings on the surface 0.29 eV (31%) too low and the 3 recombinations 0.28 eV (22%) too high. In rev-vdW-DF2, 29 differences between them of over 0.2 eV (0.87 on average) were 58% off, and 86% had the right sign. So rev-vdW-DF2 missed our pass mark (0.2 eV and 25%, with differences under 50% off and 85% right in sign). RPBE met it. Trends between faces are barely tested. No measured case had a halogen, a precursor or a large ligand, or was on Mo or a silicide.", "Against 9 binding energies of H, O and small molecules on Ru, Rh and Ir, derived from measurements, the mean absolute error was 0.33 eV (29% of the mean size) in rev-vdW-DF2, 0.49 (43%) in r²SCAN+rVV10, 0.33 (29%) in optB88-vdW and 0.29 (25%) in RPBE. In rev-vdW-DF2, all of them were too strong. RPBE's error is mostly that of NH₃ and two alkanes, which it binds too weakly or not at all. In rev-vdW-DF2, 7 differences between them of over 0.2 eV (0.61 on average) were 25% off, and 100% had the right sign. So rev-vdW-DF2 missed our pass mark (0.2 eV and 25%, with differences under 50% off and 85% right in sign). Trends between faces are barely tested. No measured case had a halogen, a precursor or a large ligand, or was on Mo or a compound."], "this_network": {"fragments": 67, "steps": {"with a saddle": 100, "with no saddle on their lowest proposed path": 2}, "layers": 15}, "how_steps_are_given": "Each functional's list is the reaction energy and the barrier (electronic, in eV), and log10 of the rate constant per second at 200, 300 and 400 °C. All are for the bare face, and count from reactants that lie apart, so crowding changes them. A rate is the constant times each reactant's coverage, and a landing's is for one site at its dose's pressure. The bonds and the prefactor are rev-vdW-DF2's, and the prefactor goes with the electronic barrier at 300 °C. The lists of fastest steps rank only scissions, chosen transfers and desorption, and not additions or most other reverse steps, which may be faster.", "cycle": {"simulation": "rev-vdW-DF2's at 275 °C", "outcome": "self-limited growth, off the film's composition, with solid C favoured; a dose converts or removes nearly all of the main solid within reach, so the amounts may depend on that assumed depth", "its last cycle's balance for each Cu atom, to two figures, without traces but with side reactions, which an endless supply of gas can make huge": "0.5 [Cu(Me-amd)]2(g) + 0.78 Al(CH3)3(g) → 0.18 Cu3Al(s) + 0.42 Cu(s) + 0.56 Al(Me-amd)(CH3)2(g) + 0.059 CH3NC(CH3)NCH2(g) + 0.26 CH3CHNCH3(g) + 0.12 CH3NCCH2(g) + 0.047 C2H2(g) + 0.38 HCN(g) + 0.42 H2(g) + 1.1 CH3(g)", "route": "One closed route along that cycle's net flows, for one unit of Cu3Al. Others run beside it, so its net reaction needn't be the balance. On balance this route takes up no H2.", "net": {"reaction": "3/2 [Cu(Me-amd)]2(g) + 4 Al(CH3)3(g) → Cu3Al(s) + 3 Al(Me-amd)(CH3)2(g) + 6 CH3(g)", "electronic energy, and free energy at 200, 300 and 400 °C with each gas at 1 bar, in eV": {"rev-vdW-DF2": [4.01, 1.19, 0.69, 0.2], "r²SCAN+rVV10": [2.24, -0.59, -1.08, -1.57], "optB88-vdW": [3.99, 1.16, 0.67, 0.18], "RPBE": [3.93, 1.11, 0.61, 0.12]}, "agreement": "The functionals disagree on the sign at 300 °C, where they differ by up to 1.77 eV, or 232% of its mean size.", "by_other_methods": {"about": "Enthalpy at 298 K, partly from measurement. The gases and the solid's free atoms are in each method, in Gaussians, with rev-vdW-DF2's vibrations. The atoms condense by their elements' measured enthalpies of sublimation (CRC Handbook, 2000), and a compound forms from its elements in rev-vdW-DF2. It has no spin–orbit coupling, whose lowering of a heavy atom would put deposition further downhill. No rate or simulation uses it. Against the tabulated enthalpies of 12 reductions of gaseous halides and oxides by H₂, the mean absolute error was 0.46 eV (20% of the mean size) in ωB97M-V, 0.55 (23%) in ωB97M(2) and 0.35 (15%) in CCSD(T). So ωB97M-V missed our pass mark (0.5 eV and 15%). On the 26 reactions by which the slabs' methods were checked, the mean absolute error was 0.72 eV (21% of the mean size) in ωB97M-V, 0.85 (25%) in ωB97M(2) and 0.32 (9.4%) in CCSD(T). On the 3 that burn ligands, the mean absolute error was 1.68 eV (2.7% of the mean size) in ωB97M-V, 1.68 (2.7%) in ωB97M(2) and 0.32 (2.1%) in CCSD(T) (on the 1 that gave a value). No scored case had Rh or Ir.", "enthalpy_at_25_°C_eV": {"CCSD(T)": 4.52, "ωB97M-V": 3.68, "ωB97M(2)": 4.73}}}, "doses": [{"dose": "[Cu(Me-amd)]2", "sum": "3/2 [Cu(Me-amd)]2(g) → 3 Cu(s) + 3 Me-amd*", "steps": [{"step": "[Cu(Me-amd)]2(g) → 2 Cu(Me-amd)*", "times": "3/2", "rev-vdW-DF2": [-4.49, 0.0, 3.7, 3.6, 3.6], "r²SCAN+rVV10": [-4.95, 0.0, 3.7, 3.6, 3.6], "optB88-vdW": [-4.64, 0.0, 3.7, 3.6, 3.6], "RPBE": [-2.26, 0.0, 3.7, 3.6, 3.6]}, {"step": "Cu(Me-amd)* → Cu* + Me-amd*", "times": "3", "rev-vdW-DF2": [-0.32, 0.45, 7.9, 8.8, 9.4], "r²SCAN+rVV10": [-0.12, 0.68, 5.6, 6.8, 7.7], "optB88-vdW": [-0.41, 0.37, 8.8, 9.5, 10.0], "RPBE": [-0.51, 0.34, 9.2, 9.8, 10.2], "bonds_at_the_saddle": "Cu–N 3.02 Å", "log10_prefactor": 12.8}, {"step": "Cu* → Cu(s)", "times": "3", "reaction_energy_eV": {"rev-vdW-DF2": -0.56, "r²SCAN+rVV10": -0.84, "optB88-vdW": -0.5, "RPBE": -0.47}}]}, {"dose": "Al(CH3)3", "sum": "3 Cu(s) + 4 Al(CH3)3(g) + 3 Me-amd* → Cu3Al(s) + 3 Al(Me-amd)(CH3)2(g) + 6 CH3(g)", "steps": [{"step": "Al(CH3)3(g) → Al(CH3)3*", "times": "4", "rev-vdW-DF2": [-1.25, 0.0, 5.0, 4.9, 4.9], "r²SCAN+rVV10": [-1.51, 0.0, 5.0, 4.9, 4.9], "optB88-vdW": [-1.26, 0.0, 5.0, 4.9, 4.9], "RPBE": [-0.37, 0.0, 2.8, 2.4, 2.1]}, {"step": "Al(CH3)3* → Al(CH3)2* + CH3*", "times": "4", "rev-vdW-DF2": [-0.28, 0.05, 12.3, 12.4, 12.4], "r²SCAN+rVV10": [-0.12, 0.11, 11.6, 11.9, 12.0], "optB88-vdW": [-0.32, 0.03, 12.5, 12.6, 12.6], "RPBE": [-0.28, 0.04, 12.4, 12.5, 12.6], "bonds_at_the_saddle": "Al–C 2.78 Å", "log10_prefactor": 12.8}, {"step": "Al(CH3)2* + Me-amd* → Al(Me-amd)(CH3)2*", "times": "3", "note": "Its lowest proposed path had no saddle. Any further barrier is the height of a pose on that path over the lowest one.", "rev-vdW-DF2": [0.09, 0.4, 8.6, 9.5, 10.1], "r²SCAN+rVV10": [0.17, 0.37, 9.0, 9.8, 10.4], "optB88-vdW": [-0.04, 0.38, 8.9, 9.7, 10.3], "RPBE": [0.46, 0.5, 7.0, 7.9, 8.5], "log10_prefactor": 13.0}, {"step": "Al(Me-amd)(CH3)2* → Al(Me-amd)(CH3)2(g)", "times": "3", "rev-vdW-DF2": [1.91, 1.91, 1.5, 5.0, 7.4], "r²SCAN+rVV10": [1.99, 1.99, 0.7, 4.3, 6.8], "optB88-vdW": [2.12, 2.12, -0.8, 3.1, 5.8], "RPBE": [0.1, 0.1, 13.0, 13.1, 13.1], "log10_prefactor": 21.7}, {"step": "Al(CH3)2* → Al(CH3)* + CH3*", "rev-vdW-DF2": [-0.18, 0.36, 9.6, 10.2, 10.7], "r²SCAN+rVV10": [0.06, 0.47, 8.4, 9.3, 9.9], "optB88-vdW": [-0.29, 0.32, 10.1, 10.7, 11.1], "RPBE": [-0.4, 0.3, 10.3, 10.8, 11.3], "bonds_at_the_saddle": "Al–C 3.56 Å", "log10_prefactor": 13.5}, {"step": "Al(CH3)* → Al* + CH3*", "rev-vdW-DF2": [-0.15, 0.39, 7.7, 8.5, 9.0], "r²SCAN+rVV10": [-0.12, 0.43, 7.3, 8.1, 8.7], "optB88-vdW": [-0.17, 0.39, 7.8, 8.5, 9.0], "RPBE": [0.01, 0.63, 5.2, 6.3, 7.1], "bonds_at_the_saddle": "Al–C 3.16 Å", "log10_prefactor": 11.9}, {"step": "CH3* → CH3(g)", "times": "6", "rev-vdW-DF2": [2.46, 2.46, -9.4, -5.0, -2.0], "r²SCAN+rVV10": [2.31, 2.31, -7.8, -3.7, -0.9], "optB88-vdW": [2.5, 2.5, -9.7, -5.3, -2.2], "RPBE": [2.09, 2.09, -5.4, -1.8, 0.8], "log10_prefactor": 16.6}, {"step": "3 Cu(s) + Al* → Cu3Al(s)", "reaction_energy_eV": {"rev-vdW-DF2": -0.91, "r²SCAN+rVV10": -1.19, "optB88-vdW": -0.76, "RPBE": -0.98}}]}]}, "competing_reactions": {"fastest_steps_of_each_reactant_and_ligand": {"Cu(Me-amd)*": [{"step": "Cu(Me-amd)* → Cu* + Me-amd*", "values": "as above"}, {"step": "Cu(Me-amd)* → Cu(CH3NC(CH3)NCH2)* + H*", "rev-vdW-DF2": [0.0, 1.53, -1.8, 0.8, 2.6], "r²SCAN+rVV10": [0.11, 1.62, -2.7, 0.0, 2.0], "optB88-vdW": [-0.08, 1.48, -1.2, 1.3, 3.0], "RPBE": [0.13, 1.39, -0.3, 2.0, 3.7], "bonds_at_the_saddle": "C–H 2.39 Å", "log10_prefactor": 14.3}, {"step": "Cu(Me-amd)* + H* → Cu* + HMe-amd*", "note": "Its top is the highest of several saddles.", "rev-vdW-DF2": [0.13, 1.39, -3.3, -0.6, 1.3], "r²SCAN+rVV10": [0.39, 1.58, -5.3, -2.3, -0.1], "optB88-vdW": [0.08, 1.46, -4.1, -1.2, 0.8], "RPBE": [0.16, 1.42, -3.6, -0.8, 1.1], "bonds_at_the_saddle": "Cu–N 2.35 Å, N–H 1.08 Å", "log10_prefactor": 11.7}, {"step": "Cu(Me-amd)* → Cu(Me-amd)(g)", "rev-vdW-DF2": [4.51, 4.51, -26.9, -18.8, -13.1], "r²SCAN+rVV10": [4.96, 4.96, -31.8, -22.8, -16.5], "optB88-vdW": [4.6, 4.6, -27.9, -19.6, -13.8], "RPBE": [3.09, 3.09, -11.8, -6.3, -2.4], "log10_prefactor": 20.9}], "Al(CH3)3*": [{"step": "Al(CH3)3* → Al(CH3)2* + CH3*", "values": "as above"}, {"step": "Al(CH3)3* → Al(CH3)3(g)", "rev-vdW-DF2": [1.25, 1.25, 5.7, 7.9, 9.4], "r²SCAN+rVV10": [1.51, 1.51, 2.9, 5.6, 7.4], "optB88-vdW": [1.26, 1.26, 5.6, 7.8, 9.3], "RPBE": [0.37, 0.37, 13.0, 13.1, 13.1], "log10_prefactor": 18.9}], "H2*": [{"step": "H2* → H2(g)", "rev-vdW-DF2": [0.05, 0.05, 12.0, 12.0, 11.9], "r²SCAN+rVV10": [0.05, 0.05, 12.1, 12.0, 11.9], "optB88-vdW": [0.06, 0.06, 11.9, 11.9, 11.8], "RPBE": [-0.01, 0.0, 12.7, 12.5, 12.4], "log10_prefactor": 12.4}, {"step": "H2* → 2 H*", "rev-vdW-DF2": [-0.36, 0.49, 6.2, 6.9, 7.3], "r²SCAN+rVV10": [-0.34, 0.64, 4.6, 5.6, 6.2], "optB88-vdW": [-0.46, 0.47, 6.5, 7.1, 7.5], "RPBE": [-0.26, 0.63, 4.7, 5.7, 6.3], "bonds_at_the_saddle": "H–H 0.97 Å", "log10_prefactor": 11.2}], "Me-amd*": [{"step": "Me-amd* → CH3CNCH3* + CH3N*", "rev-vdW-DF2": [0.45, 1.28, 0.0, 2.2, 3.8], "r²SCAN+rVV10": [0.7, 1.46, -1.9, 0.6, 2.4], "optB88-vdW": [0.3, 1.21, 0.7, 2.8, 4.3], "RPBE": [0.44, 1.55, -2.9, -0.2, 1.8], "bonds_at_the_saddle": "N–C 2.02 Å", "log10_prefactor": 13.4}, {"step": "Me-amd* → CH3NC(CH3)NCH2* + H*", "rev-vdW-DF2": [0.19, 1.68, -3.4, -0.6, 1.3], "r²SCAN+rVV10": [0.35, 1.77, -4.4, -1.4, 0.7], "optB88-vdW": [0.09, 1.75, -4.2, -1.2, 0.8], "RPBE": [0.31, 1.86, -5.3, -2.2, 0.0], "bonds_at_the_saddle": "C–H 1.61 Å", "log10_prefactor": 14.1}], "CH3*": [{"step": "CH3* → CH2* + H*", "rev-vdW-DF2": [0.47, 1.75, -4.9, -2.0, 0.1], "r²SCAN+rVV10": [0.65, 1.89, -6.4, -3.1, -0.9], "optB88-vdW": [0.37, 1.79, -5.3, -2.3, -0.1], "RPBE": [0.61, 1.88, -6.2, -3.0, -0.8], "bonds_at_the_saddle": "C–H 1.62 Å", "log10_prefactor": 13.5}, {"step": "CH3* → CH3(g)", "values": "as above"}]}, "the_precursor_alone": {"about": "One dose and purge of the precursor on the clean face at 400 °C, in rev-vdW-DF2's simulation.", "gases_given_off_less_taken_up_per_nm2": {"HCN(g)": 600, "CH3CHNCH3(g)": 580, "H2(g)": 380, "[Cu(Me-amd)]2(g)": -380, "CH3NC(CH3)NCH2(g)": 150, "HMe-amd(g)": 20, "CH3NCCH2(g)": 14}, "left_on_each_nm2": {"Cu*": 8.2, "CHCN*": 2.5, "C*": 1.4, "C2*": 0.15}, "one_of_its_routes": "[Cu(Me-amd)]2(g) → 2 Cu(s) + 2 CH3CHNCH3(g) + 2 HCN(g) + H2(g)", "steps": [{"step": "[Cu(Me-amd)]2(g) → 2 Cu(Me-amd)*", "values": "as above"}, {"step": "Cu(Me-amd)* → Cu* + Me-amd*", "times": "2", "values": "as above"}, {"step": "Me-amd* → CH3CNCH3* + CH3N*", "times": "2", "values": "as above"}, {"step": "CH3N* → CH2N* + H*", "times": "2", "rev-vdW-DF2": [0.23, 0.37, 9.6, 10.1, 10.4], "r²SCAN+rVV10": [0.25, 0.38, 9.5, 10.0, 10.4], "optB88-vdW": [0.18, 0.36, 9.7, 10.2, 10.5], "RPBE": [0.18, 0.45, 8.8, 9.4, 9.9], "bonds_at_the_saddle": "C–H 1.73 Å", "log10_prefactor": 13.3}, {"step": "CH2N* → HCN* + H*", "times": "2", "rev-vdW-DF2": [0.61, 1.25, 1.4, 3.4, 4.8], "r²SCAN+rVV10": [0.72, 1.42, -0.4, 2.0, 3.6], "optB88-vdW": [0.51, 1.23, 1.6, 3.6, 5.0], "RPBE": [0.66, 1.38, 0.0, 2.3, 3.9], "bonds_at_the_saddle": "C–H 1.53 Å", "log10_prefactor": 14.4}, {"step": "CH3CNCH3* + H* → CH3CHNCH3*", "times": "2", "rev-vdW-DF2": [-0.15, 0.35, 8.7, 9.3, 9.7], "r²SCAN+rVV10": [-0.1, 0.39, 8.3, 9.0, 9.4], "optB88-vdW": [-0.11, 0.4, 8.2, 8.9, 9.3], "RPBE": [0.02, 0.44, 7.7, 8.5, 9.0], "bonds_at_the_saddle": "C–H 1.58 Å", "log10_prefactor": 12.4}, {"step": "CH3CHNCH3* → CH3CHNCH3(g)", "times": "2", "rev-vdW-DF2": [1.81, 1.81, -0.2, 3.0, 5.3], "r²SCAN+rVV10": [1.8, 1.8, -0.1, 3.1, 5.3], "optB88-vdW": [1.96, 1.96, -1.8, 1.7, 4.1], "RPBE": [0.78, 0.78, 10.7, 12.0, 12.9], "log10_prefactor": 18.9}, {"step": "HCN* → HCN(g)", "times": "2", "rev-vdW-DF2": [1.39, 1.39, 2.2, 4.6, 6.4], "r²SCAN+rVV10": [1.35, 1.35, 2.6, 5.0, 6.7], "optB88-vdW": [1.5, 1.5, 1.0, 3.7, 5.6], "RPBE": [0.89, 0.89, 7.5, 9.0, 10.1], "log10_prefactor": 16.9}, {"step": "2 H* → H2*", "rev-vdW-DF2": [0.36, 0.85, 4.6, 6.1, 7.2], "r²SCAN+rVV10": [0.34, 0.98, 3.3, 5.0, 6.2], "optB88-vdW": [0.46, 0.93, 3.8, 5.4, 6.6], "RPBE": [0.26, 0.89, 4.3, 5.8, 6.9], "bonds_at_the_saddle": "H–H 0.97 Å", "log10_prefactor": 13.6}, {"step": "H2* → H2(g)", "values": "as above"}, {"step": "Cu* → Cu(s)", "times": "2", "values": "as above"}]}, "by_thermodynamics": {"about": "Each reactant's most favourable overall reaction by itself or with the film, whatever its rate, among the calculated solids and this network's gases, by rev-vdW-DF2's free energy at 300 °C.", "[Cu(Me-amd)]2": {"reaction": "86/5 CuAl(s) + [Cu(Me-amd)]2(g) → 32/15 Cu9Al4(s) + 7/6 Al4C3(s) + 4 AlN(s) + 9/2 CH4(g)", "electronic energy, and free energy at 200, 300 and 400 °C with each gas at 1 bar, in eV": {"rev-vdW-DF2": [-15.79, -17.85, -18.17, -18.5], "r²SCAN+rVV10": [-17.52, -19.59, -19.9, -20.24], "optB88-vdW": [-17.01, -19.07, -19.39, -19.72], "RPBE": [-13.17, -15.23, -15.55, -15.88]}, "agreement": "The functionals agree on the sign at 300 °C, where they differ by up to 4.35 eV, or 24% of its mean size."}, "Al(CH3)3": {"reaction": "Al(CH3)3(g) → 1/4 Al4C3(s) + 9/4 CH4(g)", "electronic energy, and free energy at 200, 300 and 400 °C with each gas at 1 bar, in eV": {"rev-vdW-DF2": [-1.58, -1.92, -1.98, -2.05], "r²SCAN+rVV10": [-1.71, -2.04, -2.11, -2.17], "optB88-vdW": [-1.54, -1.87, -1.94, -2.01], "RPBE": [-1.28, -1.62, -1.69, -1.75]}, "agreement": "The functionals agree on the sign at 300 °C, where they differ by up to 0.42 eV, or 22% of its mean size."}, "H2": "none"}, "decomposition_in_the_gas": {"method": "Single points in Gaussian bases in our DFT code, on PBE0-D3(BJ) structures, for the single steps that a search with the learned potential OrbMol-v2 found likeliest. Saddles have transition-state theory's rates, and bonds that break without one a ceiling, from rejoining at every collision. The rates are for 10 Pa of the vapour in 100 Pa of N2, and are forward ones alone, so less is lost where the products rejoin. Surfaces, chains and routes of several steps aren't counted, and can be far faster. Against 5 measured rates of silanes' and aluminium alkyls' eliminations at high pressure, the rates were off by a mean factor of 18.1 in ωB97M-V, 19.8 in PBE0-D3(BJ) and 86.0 in r²SCAN-D4. As free-energy barriers, in ωB97M-V, 8 differences between them of over 0.2 eV (0.68 on average) were 29% off, and 100% had the right sign. So ωB97M-V missed our pass mark (tenfold, with differences under 50% off and 85% right in sign). No transition metal's rate was checked, nor the slowing at low pressure. These rates aren't in the simulation.", "[Cu(Me-amd)]2": {"fastest_at_400_°C": "Cu(Me-amd) → CuH + CH3NC(CH3)NCH2", "doubts": ["These are the rates of the route through single Cu(Me-amd) alone, and neither the vapour's rate nor a ceiling on it: at 300 °C it's mostly oligomers, which may decompose far faster by themselves."], "log10 of the calculated channels' forward rate per second at 200, 300 and 400 °C": {"ωB97M-V": [-14.0, -7.5, -3.3], "PBE0-D3(BJ)": [-16.1, -9.0, -4.3], "r²SCAN-D4": [-18.1, -10.8, -6.0], "ωB97M(2)": [-18.1, -10.6, -5.7], "CCSD(T)": [-17.8, -10.3, -5.5]}, "notes_on_the_results": {"doubts": ["The splitting of Cu2(Me-amd)2 isn't counted as decomposition. In ωB97M-V, under 0.1% of the formula units in 10 Pa are single Cu(Me-amd) at 100 °C, and under 0.1% at 400 °C. The total lacks their reactions with each other, and the oligomers' own channels."]}}, "Al(CH3)3": {"fastest_at_400_°C": "Al(CH3)3 → Al(CH3)2 + CH3", "log10 of a ceiling on the calculated channels' forward rate per second at 200, 300 and 400 °C": {"ωB97M-V": [-21.6, -14.8, -9.9], "PBE0-D3(BJ)": [-18.9, -12.6, -8.1], "r²SCAN-D4": [-17.6, -11.4, -7.1], "ωB97M(2)": [-21.1, -14.3, -9.6], "CCSD(T)": [-20.3, -13.7, -9.0]}}, "H2": {"fastest_at_400_°C": "H2 → 2 H", "log10 of a ceiling on the calculated channels' forward rate per second at 200, 300 and 400 °C": {"ωB97M-V": [-39.8, -31.6, -25.8], "PBE0-D3(BJ)": [-38.0, -30.1, -24.5], "r²SCAN-D4": [-39.4, -31.3, -25.6], "ωB97M(2)": [-39.8, -31.6, -25.8], "CCSD(T)": [-40.2, -31.9, -26.1]}}}}, "simulated_growth": {"about": "Simulated every 25 °C. Growth is the metal's atoms a nm² in the last cycle, and counts from 0.15. It's unlimited, as in chemical vapour deposition, if it's over 30 or if a dose of the precursor by itself still deposits over a quarter as much after 200 to 1,900 s of it, on the shared steps, which lack any traps or routes that this cycle's add. That deposit may then still be changing, by tenfold or more. What one reactant deposits otherwise is named at about that share, and etching is a net loss of the metal. Such rates assume an endless supply of gas. Self-limited growth needn't be saturated, since the cycle may clear the residues that stop a reactant by itself. A window is where growth is self-limited, the metal's share of the deposit is within 9 at.% of the film's, the precursor doesn't go on depositing with its residues, and no foreign solid is named. One is named only if it's favoured at the end of every dose (in unlimited growth, of the precursor's), among the elements and the incomplete set of compounds, nearly all binary, that were calculated. The face also has to hold over one atom a nm² of each of its foreign elements, even if only in whole ligands, so a solid may be favoured within a window too. Of several, the one that gains most for each of its atoms is named, though another may be more stable. Wherever growth passed those tests as self-limited, up to five cycles were also run with the precursor's dose 100 times as long, and likewise with that of any co-reactant with Al or Zn. The precursor's part of a deposit is its metal, and that co-reactant's is all the rest. Unless that part was then under 4.5 atoms a nm², or under 7.5 times the usual growth, whole runs followed with the dose 10 and 100 times as long, and one that swings gives its mean. A rise from one length to the next is steep if each usual dose's length adds over 0.15 atoms a nm², and over a quarter of the usual growth. Growth doesn't count as self-limited where that part passes 45 atoms a nm² (80 for the precursor on a metal, with a co-reactant of Si or B, or with one of Al or Zn where the precursor alone deposits under 0.15) with or after a steep rise, even if it then levels off. Where the hundredfold dose gave under 45, but over 13.5 and over 22.5 times the usual growth, a dose 1,000 times as long was run too, which counts only if its own rise is steep. All those runs start from the clean face, which a longer dose can poison sooner, so a rise can be missed. The amounts are given up to 400 °C, and not for the further runs. All four functionals put every checked deposition from a halide, a carbonyl or RuO4 too far uphill, by about half of its enthalpy's mean size, so a lack of growth, or etching, may be false even where they agree.", "doubt": "Any metal from the precursor by itself grows at this compound face's rates, though it would soon cover the face, so such growth may be false. At 325 °C in rev-vdW-DF2 the deposit rises in step with the precursor's dose, though the precursor alone deposits almost nothing. That run has only the shared steps, and may crowd the precursor's own O, N or Si differently, so either result may be false. As the precursor lands, a ligand already lets go of much of its hold on the metal, so its binding includes that, and its first barriers aren't those of the whole molecule. Whether a search finds such a form is partly chance, and can make similar precursors' binding differ by over 2 eV. The precursor's carbon has no sink in the model's main runs, so any that stays shuts the face, and limits the growth by assumption. A lack of deposition by the precursor alone, or a window's upper end, is therefore no sign that it's stable. In the other limit, if its carbon can also become graphite with no barrier, which may be too easy, the precursor alone first goes on depositing at 225 °C in rev-vdW-DF2. Only bare C atoms and chains become graphite, so any other fragments can jam the face, and delay that by over 100 K. Growth counts as self-limited at 250 to 300 °C in rev-vdW-DF2; 250 to 325 °C in optB88-vdW, though it's unlimited at a lower temperature. Only thresholds tell the two apart, so it may still rise in step with the dose. In rev-vdW-DF2 at 275 and 400 °C a dose converts or removes nearly all of the main solid in the one layer within reach, so with a deeper reach it might go on. Near or below the simulated amounts of CH3*, DFT's layers rebuild the face or react, so their saturation is unsure, and a real face may go on reacting.", "rev-vdW-DF2": {"outcomes": {"50 to 75 °C": "no growth of CuAl", "100 to 125 °C": "no growth of CuAl, with solid C favoured", "150 to 200 °C": "self-limited growth, off the film's composition, with solid C favoured", "225 °C": "unlimited growth, off the film's composition, with solid C favoured", "250 °C": "self-limited growth, off the film's composition, with solid C favoured", "275 °C": "self-limited growth, off the film's composition, with solid C favoured; a dose converts or removes nearly all of the main solid within reach, so the amounts may depend on that assumed depth", "300 °C": "self-limited growth, off the film's composition, with solid C favoured", "325 °C": "growth, off the film's composition, with solid C favoured; the deposit rises steeply with a longer dose of [Cu(Me-amd)]2, to several layers", "350 °C": "growth, off the film's composition, with solid AlN favoured; the deposit rises steeply with a longer dose of [Cu(Me-amd)]2, to several layers", "375 °C": "growth, off the film's composition, with solid C favoured; the deposit rises steeply with a longer dose of [Cu(Me-amd)]2, to several layers", "400 to 600 °C": "unlimited growth, off the film's composition, with solid C favoured; a dose converts or removes nearly all of the main solid within reach, so the amounts may depend on that assumed depth", "625 °C": "the equations couldn't be integrated", "650 °C": "unlimited growth, off the film's composition, with solid C favoured"}, "°C": [100, 150, 200, 250, 300, 350, 400], "Cu in a cycle": [0.006, 0.34, 2.1, 1.1, 1.9, 3.3, 86], "Al in a cycle": [0, 0, 0.024, 0.05, 0.78, 1.7, 45], "Cu from the precursor alone, with no sink for its carbon": [0, 0, 0.07, 0.029, 0.022, 0.36, 24], "Cu from the precursor alone, if its residues can form solids, and its carbon graphite, with no barrier": [0, 0, 0.07, 0.03, 0.022, 0.26, 34], "atoms a nm² in a cycle with longer doses of [Cu(Me-amd)]2": {"250 °C": {"times as long": [1, 10, 100], "Cu": [1.1, 1.6, 4.9], "Al": [0.05, 0.071, 0.15]}, "275 °C, where a longer dose's amounts are still changing": {"times as long": [1, 10, 100], "Cu": [2.8, 4.5, 17], "Al": [0.54, 0.65, 1.0]}, "300 °C": {"times as long": [1, 10, 100], "Cu": [1.9, 6.8, 35], "Al": [0.78, 2.4, 3.8]}, "325 °C, where a longer dose's amounts are still changing": {"times as long": [1, 10, 100], "Cu": [2.6, 9.0, 76], "Al": [1.1, 4.0, 12]}, "350 °C": {"times as long": [1, 10, 100], "Cu": [3.3, 14, 6300], "Al": [1.7, 6.4, 40]}, "375 °C": {"times as long": [1, 10, 100], "Cu": [8.6, 210, 24000], "Al": [5.3, 79, 110]}}, "atoms a nm² in a cycle with longer doses of Al(CH3)3": {"350 °C": {"times as long": [1, 10, 100], "Cu": [3.3, 4.3, 4.3], "Al": [1.7, 5.4, 34]}, "375 °C": {"times as long": [1, 10, 100], "Cu": [8.6, 11, 10], "Al": [5.3, 18, 120]}}, "still_changing_in_the_last_cycle": "200 °C", "earlier_cycles_that_did_grow_where_the_last_doesn't,_if_ten_or_more": {"50 °C": 13, "75 °C": 10, "100 °C": 10, "125 °C": 12}, "C left in broken ligands by its first dose": [0, 0, 0.0057, 9.6, 8.3, 7.5, 6.7], "at_125_°C_where_the_cycles_give_no_growth": {"left_on_each_nm2": {"Cu*": 8.1, "CH3*": 8.0, "Al(Me-amd)(CH3)*": 0.054}, "most_limiting_step": "CH3* → CH3(g), in the dose and purge of [Cu(Me-amd)]2. Its barrier on the bare face is 2.46 eV. Made ten times faster both ways, it raises the growth a few cycles later from 0.057 to 0.34, the most of 5 tried that pile up no residue. Over the last 20 of 200 more cycles the mean growth is 0.38 with that haste, and 0.056 without."}}, "r²SCAN+rVV10": {"outcomes": {"50 to 75 °C": "no growth of CuAl", "100 to 125 °C": "self-limited growth, off the film's composition", "150 to 225 °C": "self-limited growth, off the film's composition, with solid C favoured", "250 to 275 °C": "self-limited growth, off the film's composition, with solid C favoured; a dose converts or removes nearly all of the main solid within reach, so the amounts may depend on that assumed depth", "300 °C": "self-limited growth, off the film's composition, with solid AlN favoured", "325 °C": "growth, with solid AlN favoured; the co-reactant by itself, from the clean face, goes on depositing its own metal", "350 °C": "growth, off the film's composition, with solid AlN favoured; the co-reactant by itself, from the clean face, goes on depositing its own metal", "375 °C": "growth, off the film's composition, with solid AlN favoured; a dose converts or removes nearly all of the main solid within reach, so the amounts may depend on that assumed depth; the co-reactant by itself, from the clean face, goes on depositing its own metal", "400 °C": "the cycles deposit an excess of the co-reactant's metal, off the film's composition, with solid AlN favoured; a dose converts or removes nearly all of the main solid within reach, so the amounts may depend on that assumed depth; the co-reactant by itself, from the clean face, goes on depositing its own metal", "425 to 500 °C": "unlimited growth, off the film's composition, with solid C favoured; a dose converts or removes nearly all of the main solid within reach, so the amounts may depend on that assumed depth; the co-reactant by itself, from the clean face, goes on depositing its own metal", "525 to 625 °C": "unlimited growth, off the film's composition, with solid AlN favoured; a dose converts or removes nearly all of the main solid within reach, so the amounts may depend on that assumed depth; the co-reactant by itself, from the clean face, goes on depositing its own metal", "650 °C": "unlimited growth, off the film's composition; a dose converts or removes nearly all of the main solid within reach, so the amounts may depend on that assumed depth; the co-reactant by itself, from the clean face, goes on depositing its own metal"}, "°C": [100, 150, 200, 250, 300, 350, 400], "Cu in a cycle": [0.33, 3.5, 4.6, 5.9, 3.1, 2.8, 6.7], "Al in a cycle": [0.03, 0.46, 0.51, 2.6, 2.1, 7.6, 67], "Cu from the precursor alone, with no sink for its carbon": [0, 0, 0, 0.12, 0.11, 0.03, 0.097], "Cu from the precursor alone, if its residues can form solids, and its carbon graphite, with no barrier": [0, 0, 0, 0.12, 0.11, 0.03, 0.087], "atoms from Al(CH3)3 alone, in one dose after a long exposure of the clean face": [0, 0, 0, 0.04, 0.76, 8.6, 69], "atoms a nm² in a cycle with longer doses of [Cu(Me-amd)]2": {"300 °C, where a longer dose's amounts are still changing": {"times as long": [1, 10, 100], "Cu": [3.1, 7.1, 36], "Al": [2.1, 4.2, 17]}}, "atoms a nm² in a cycle with longer doses of Al(CH3)3": {"300 °C": {"times as long": [1, 10, 100], "Cu": [3.1, 2.5, 2.6], "Al": [2.1, 6.6, 75]}}, "C left in broken ligands by its first dose": [0, 0, 0, 0, 1.2, 5.7, 4.4], "at_75_°C_where_the_cycles_give_no_growth": {"left_on_each_nm2": {"CH3*": 8.1, "Al(CH3)3*": 1.2, "Cu*": 1.2, "H*": 0.16}, "most_limiting_step": "CH3* → CH3(g), in the dose and purge of [Cu(Me-amd)]2. Its barrier on the bare face is 2.31 eV. Made ten times faster both ways, it raises the growth a few cycles later from 0.064 to 0.23, the most of 6 tried that pile up no residue. Over the last 20 of 200 more cycles the mean growth is 0.22 with that haste, and 0.053 without."}}, "optB88-vdW": {"outcomes": {"50 to 75 °C": "no growth of CuAl", "100 to 125 °C": "no growth of CuAl, with solid C favoured", "150 to 200 °C": "self-limited growth, off the film's composition, with solid C favoured", "225 °C": "unlimited growth, off the film's composition, with solid C favoured", "250 to 325 °C": "self-limited growth, off the film's composition, with solid C favoured", "350 °C": "growth, off the film's composition, with solid AlN favoured; the deposit rises steeply with a longer dose of [Cu(Me-amd)]2, to several layers", "375 °C": "unlimited growth, off the film's composition, with solid C favoured", "400 to 575 °C": "unlimited growth, off the film's composition, with solid C favoured; a dose converts or removes nearly all of the main solid within reach, so the amounts may depend on that assumed depth", "600 °C": "unlimited growth, with solid C favoured; a dose converts or removes nearly all of the main solid within reach, so the amounts may depend on that assumed depth", "625 to 650 °C": "unlimited growth; a dose converts or removes nearly all of the main solid within reach, so the amounts may depend on that assumed depth"}, "°C": [100, 150, 200, 250, 300, 350, 400], "Cu in a cycle": [0.0053, 0.33, 2.0, 0.48, 2.4, 3.0, 160], "Al in a cycle": [0, 0, 0, 0.015, 0.87, 1.6, 76], "Cu from the precursor alone, with no sink for its carbon": [0, 0, 0.13, 0.022, 0.036, 0.38, 40], "Cu from the precursor alone, if its residues can form solids, and its carbon graphite, with no barrier": [0, 0, 0.13, 0.024, 0.038, 0.32, 43], "atoms from Al(CH3)3 alone, in one dose after a long exposure of the clean face": [0, 0, 0, -0.021, 0, 0.28, 2.8], "atoms a nm² in a cycle with longer doses of [Cu(Me-amd)]2": {"250 °C, where a longer dose's amounts are still changing": {"times as long": [1, 10, 100], "Cu": [0.48, 0.56, 1.5], "Al": [0.015, 0.017, 0.043]}, "275 °C, where a longer dose's amounts are still changing": {"times as long": [1, 10, 100], "Cu": [1.5, 1.7, 2.5], "Al": [0.16, 0.17, 0.23]}, "300 °C, where a longer dose's amounts are still changing": {"times as long": [1, 10, 100], "Cu": [2.4, 3.6, 14], "Al": [0.87, 1.3, 1.9]}, "325 °C": {"times as long": [1, 10, 100], "Cu": [2.5, 6.0, 44], "Al": [1.1, 2.6, 7.7]}, "350 °C": {"times as long": [1, 10, 100], "Cu": [3.0, 11, 180], "Al": [1.6, 5.0, 24]}}, "atoms a nm² in a cycle with longer doses of Al(CH3)3": {"350 °C": {"times as long": [1, 10, 100], "Cu": [3.0, 3.8, 3.9], "Al": [1.6, 4.9, 27]}}, "still_changing_in_the_last_cycle": "50 and 200 to 225 °C", "earlier_cycles_that_did_grow_where_the_last_doesn't,_if_ten_or_more": {"50 °C": 10, "75 °C": 11, "100 °C": 10, "125 °C": 11}, "C left in broken ligands by its first dose": [0, 0, 0.0064, 12, 9.3, 8.8, 8.4], "at_125_°C_where_the_cycles_give_no_growth": {"left_on_each_nm2": {"Cu*": 8.1, "CH3*": 8.1, "Al(Me-amd)(CH3)*": 0.11}}}, "RPBE": {"outcomes": {"50 to 75 °C": "no growth of CuAl", "100 °C": "self-limited growth, off the film's composition", "125 to 250 °C": "self-limited growth, off the film's composition, with solid C favoured", "275 °C": "unlimited growth, off the film's composition, with solid C favoured; a dose converts or removes nearly all of the main solid within reach, so the amounts may depend on that assumed depth", "300 °C": "unlimited growth, off the film's composition, with solid C favoured", "325 °C": "unlimited growth, off the film's composition, with solid C favoured; a dose converts or removes nearly all of the main solid within reach, so the amounts may depend on that assumed depth", "350 °C": "unlimited growth, off the film's composition, with solid C favoured", "375 to 425 °C": "unlimited growth, with solid C favoured", "450 to 650 °C": "unlimited growth, off the film's composition, with solid C favoured"}, "°C": [100, 150, 200, 250, 300, 350, 400], "Cu in a cycle": [0.24, 1.5, 3.0, 3.6, 5.4, 29, 230], "Al in a cycle": [0, 0.02, 0.064, 1.2, 2.4, 19, 170], "Cu from the precursor alone, with no sink for its carbon": [0, 0, 0, 0.64, 4.5, 28, 220], "Cu from the precursor alone, if its residues can form solids, and its carbon graphite, with no barrier": [0, 0, 0, 0.64, 4.5, 28, 220], "atoms from Al(CH3)3 alone, in one dose after a long exposure of the clean face": [0, 0, 0, 0.013, 0.27, 3.4, 28], "atoms a nm² in a cycle with longer doses of [Cu(Me-amd)]2": {"100 °C": {"times as long": [1, 10, 100], "Cu": [0.24, 0.52, 2.2], "Al": [0, 0, 0.035]}, "125 °C": {"times as long": [1, 10, 100], "Cu": [0.57, 2.0, 3.1], "Al": [0, 0.03, 0.077]}}, "still_changing_in_the_last_cycle": "50 °C", "earlier_cycles_that_did_grow_where_the_last_doesn't,_if_ten_or_more": {"50 °C": 22, "75 °C": 23}, "C left in broken ligands by its first dose": [0, 0, 0, 0.0051, 0.027, 0, 0], "at_75_°C_where_the_cycles_give_no_growth": {"left_on_each_nm2": {"Cu*": 8.2, "CH3*": 4.9}, "most_limiting_step": "CH3* → CH3(g), in the dose and purge of Al(CH3)3. Its barrier on the bare face is 2.09 eV. Made ten times faster both ways, it raises the growth a few cycles later from 0.04 to 0.18, the most of 5 tried that pile up no residue. Over the last 20 of 200 more cycles the mean growth is 0.18 with that haste, and 0.04 without."}}, "rev-vdW-DF2, if every adsorbate crowds every other": {"50 to 75 °C": "no growth of CuAl", "100 to 175 °C": "no growth of CuAl, with solid AlN favoured", "200 °C": "self-limited growth, off the film's composition, with solid C favoured", "225 to 325 °C": "unlimited growth, off the film's composition, with solid C favoured", "350 to 375 °C": "unlimited growth, off the film's composition, with solid C favoured; a dose converts or removes nearly all of the main solid within reach, so the amounts may depend on that assumed depth", "400 to 575 °C": "unlimited growth, off the film's composition, with solid C favoured", "600 °C": "unlimited growth, off the film's composition, with solid C favoured; a dose converts or removes nearly all of the main solid within reach, so the amounts may depend on that assumed depth", "625 to 650 °C": "unlimited growth, off the film's composition, with solid C favoured"}}, "one_simulated_cycle": {"about": "Cycle 100 of rev-vdW-DF2's simulation at 275 °C, on each nm². Only the largest amounts are given.", "doses": [{"dose": "[Cu(Me-amd)]2", "gases_given_off_less_taken_up": {"[Cu(Me-amd)]2(g)": -1.4, "HCN(g)": 1.0, "CH3CHNCH3(g)": 0.7, "H2(g)": 0.47, "CH3NCCH2(g)": 0.33, "CH3NC(CH3)NCH2(g)": 0.16, "C2H2(g)": 0.12}, "left_after_its_purge": {"Cu*": 8.1, "CHCN*": 4.2, "AlH(Me-amd)*": 0.96, "CH2*": 0.93, "Me-amd*": 0.34, "Al(Me-amd)(CH3)*": 0.25}, "change_in_solids": {"Cu(s)": 6.4, "Cu3Al(s)": -1.2}}, {"dose": "Al(CH3)3", "gases_given_off_less_taken_up": {"CH3(g)": 3.0, "Al(CH3)3(g)": -2.2, "Al(Me-amd)(CH3)2(g)": 1.6, "H2(g)": 0.78, "AlH(CH3)2(g)": 0.067, "CH4(g)": 0.011, "C2H2(g)": 0.0072}, "left_after_its_purge": {"Cu*": 8.1, "CHCN*": 4.2, "CH2*": 1.1, "CH*": 0.21, "CH3*": 0.17}, "change_in_solids": {"Cu(s)": -5.3, "Cu3Al(s)": 1.7}}, {"dose": "H2", "gases_given_off_less_taken_up": {"H2(g)": -0.1, "Al(CH3)3(g)": 0.028, "CH4(g)": 0.0085}, "left_after_its_purge": {"Cu*": 8.1, "CHCN*": 4.2, "CH2*": 0.98, "CH3*": 0.25, "CH*": 0.2}, "change_in_solids": {"Cu(s)": 0.082, "Cu3Al(s)": -0.027}}]}, "simulated_window_up_to_400_°C": {"rev-vdW-DF2": "none", "r²SCAN+rVV10": "none", "optB88-vdW": "none", "RPBE": "none", "agreement": "No functional has one.", "rev-vdW-DF2, if every adsorbate crowds every other": "none", "self-limited growth, without the window's other conditions": {"rev-vdW-DF2": "150 to 200 and 250 to 300 °C", "r²SCAN+rVV10": "100 to 300 °C", "optB88-vdW": "150 to 200 and 250 to 325 °C", "RPBE": "100 to 250 °C"}}}